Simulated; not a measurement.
{"formula": "Li3Sc2PuTe6", "space_group": "C2/m", "property": "electric field gradients and quadrupole couplings", "method": {"name": "r²SCAN+rVV10", "program": "dft", "known_error": "In our tests on 74 crystals, none a known magnet or with a U, 83 quadrupole couplings lay typically 10% from the measured ones, but small ones can be far off, and in four salts with nearly degenerate d orbitals Fe's Mössbauer splittings were mostly 1.6 to 3 times too large."}, "notes": ["The gradients are for atoms at rest. Vzz is the tensor's principal value of largest size. A coupling is the size of eQVzz/h, for the isotope's tabulated quadrupole moment Q (Stone, IAEA, INDC(NDS)-0833, 2021). A site's number counts its element's sites in the structure's order.", "Spin–orbit coupling is left out, which can move the gradients at and beside Pu and Te. In our tests it moved some heavy elements' by next to nothing, and Bi's in Bi₂Se₃ by over half.", "The remaining notes are on the crystal's structure and ground state.", "A partly filled 5f shell has several states in r²SCAN, and a calculation can end in one that is up to 0.1 eV per atom above the lowest, with another gap and another ranking of the magnetic orders.", "With moments on an open 5f shell, the gap in r²SCAN+rVV10 was typically one to two thirds of HSE06's in our tests, both without spin–orbit coupling, which may narrow them.", "r²SCAN+rVV10 can choose the wrong magnetic order, or give one to a crystal that really has none."], "caution": "The crystal's structure or ground state is in some doubt; see the notes after the results.", "values": {"sites": {"Li1": {"Vzz_1e21_V_per_m2": -0.042, "asymmetry": 0.21, "isotope": "7Li", "quadrupole_coupling_size_MHz": 0.041, "highest_NQR_line_MHz": 0.021}, "Li2": {"Vzz_1e21_V_per_m2": 0.024, "asymmetry": 0.29, "isotope": "7Li", "quadrupole_coupling_size_MHz": 0.023, "highest_NQR_line_MHz": 0.012}, "Sc": {"Vzz_1e21_V_per_m2": -0.35, "asymmetry": 0.16, "Vzz_axis": "at 58° to its shortest bond (to Te)", "isotope": "45Sc", "quadrupole_coupling_size_MHz": 1.86, "highest_NQR_line_MHz": 0.397}, "Pu": {"Vzz_1e21_V_per_m2": null}, "Te1": {"Vzz_1e21_V_per_m2": -4.68, "asymmetry": 0.35}, "Te2": {"Vzz_1e21_V_per_m2": -6.74, "asymmetry": 0.35}}}, "structure": {"cell": {"a": 7.334, "b": 12.786, "c": 7.353, "beta": 109.7}, "sites": [["Li", "2a", 0, 0, 0], ["Li", "4g", 0, 0.3383, 0], ["Sc", "4h", 0, 0.1672, 0.5], ["Pu", "2d", 0, 0.5, 0.5], ["Te", "4i", 0.2332, 0, 0.749], ["Te", "8j", 0.242, 0.1755, 0.2517]], "relaxed_in": "r²SCAN+rVV10", "starting_structure": "a calculated one from the Alexandria database"}, "ground_state": {"method": "r²SCAN+rVV10", "program": "dft", "energy_above_hull_meV_per_atom": 20, "magnetic_order": "antiferromagnetic"}, "notes_on_the_results": {"notes": ["In 10²¹ V/m², Vzz comes out as +6.2 (asymmetry 0.38) at Pu. That isn't given as a value, since the f shell may be partly filled, and this calculation can't be relied on for which of its orbitals are filled.", "The gradients are those of the magnetic state, whose order, uneven filling of the orbitals or slight distortion can give a site a gradient or an asymmetry that the structure's symmetry forbids. Where it makes a site's atoms differ, the largest is given. Vzz runs from −6.74 to −4.75 at Te2. An NQR line leaves out the hyperfine field of that order, which would split it.", "The remaining notes are on the crystal's structure and ground state.", "The ground state's moments on plutonium are the spins alone, without the orbital moments that spin–orbit coupling brings. The real moments on plutonium, and their order, may be quite different, or they may vanish.", "The ground state's band edges weren't searched for again with spin–orbit coupling, so its gap with that may be too wide."]}, "run_times": {"this_property": ["r²SCAN+rVV10 single point with electric field gradients (24 atoms, 72 k-points, spin-polarised): 9.4 min on 16 vCPUs (Intel Xeon)."]}}